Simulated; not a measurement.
{"formula": "Mg3BN3", "space_group": "P6_3/mmc", "property": "barrier to an ion's migration", "of": {"ion": "Mg", "charge": 2, "mechanism": "vacancy", "path": "the easiest that leads in all three directions"}, "method": {"name": "r²SCAN in a supercell, on paths from nudged elastic bands in the learned potential PET-MAD", "program": "The DFT code, with UPET 0.3.1 and ASE 3.30 for the paths", "known_error": "For doubly charged ions in crystals without moments we have compared only four barriers with measurements, which plain r²SCAN missed by 0.1 to 0.3 eV, three of them too low; the highest of those barriers is about 2.7 eV."}, "notes": ["The barrier is the least energy, above the lowest form of one isolated vacancy, at which the hops that were found join into one network in three directions. The energy to make the vacancy, its binding to other defects, and zero-point motion are left out.", "The supercell has 126 atoms and repeats every 10.6 Å, with the crystal's lattice held. The vacancy is made by removing Mg²⁺, against a uniform background charge, so no polaron goes with it.", "The potential's own figures and the size corrections come from structures that the learned potential PET-MAD relaxed and DFT didn't. The potential was trained on r²SCAN, and has no notion of charge.", "Each energy has its own size correction, for the strain between the defect and its periodic copies, which the potential finds in a cell of 252 atoms. The nearest copies lie hardly farther off in the larger cell, so it shows only part of the strain.", "An element's sites are numbered in the order in which the structure lists them.", "The search follows a limited number of forms and hops, and can miss a lower path.", "Fixed settings of the search for hops, unless a run says otherwise: BFGS relaxes the defect's forms to 0.015 eV/Å or for 150 steps, whichever comes first. Each hop is first relaxed halfway along, in up to 5 of the roomiest ways past the atoms in between. Only hops that may bear on a barrier, and a few more, get a band, by one of those ways. Another way gets one only if its middle lies below that band's top, so a lower way can be missed. A band starts with 5 to 9 images between its ends, and has springs of 1 eV/Å² and the improved tangent. FIRE moves it to 0.3 eV/Å or for 25 steps, and then, with its top image climbing and looser limits for the others, to 0.04 eV/Å or for 80 steps. A band that passes a resting place is split there. A top image that hasn't settled is then moved on its own, by BFGS. A hop is given up if its ends relax to other places, if over 0.12 eV/Å is left on its top image, or if an atom jumps over 2.2 Å between images. In a larger cell BFGS relaxes each form and saddle to 0.01 eV/Å or for 110 steps, with a saddle kept from moving along its band. Any band still running 120 minutes into the search is stopped, and so is any relaxation at 180 minutes.", "Fixed settings of DFT's correction of a hop: it takes up to 10 quasi-Newton steps, which start from the potential's force constants and move no atom over 0.2 Å. They end once the next is predicted to change the energy by under 0.02 eV, or 0.06 after the last that is allowed, and that change is added. A saddle whose first forces reach 0.15 eV/Å (rms) is also tested by a step off it, if any step is left.", "The remaining notes are on the crystal's structure and ground state.", "The gap in r²SCAN is typically 20 to 30% too narrow, by our tests."], "caution": "Some of these results are doubtful; see the notes after them.", "structure": {"cell": {"a": 3.535, "c": 16.006}, "sites": [["Mg", "2b", 0, 0, 0.25], ["Mg", "4f", "1/3", "2/3", 0.1227], ["B", "2a", 0, 0, 0], ["N", "2c", "1/3", "2/3", 0.25], ["N", "4e", 0, 0, 0.0837]], "relaxed_in": "r²SCAN", "starting_structure": "a measured one from the Crystallography Open Database"}, "values": {"barrier_in_all_three_directions_eV": 3.06, "hops_calculated_in_DFT": [{"between": "Mg2 and Mg2", "length_Å": 4.43, "saddle_above_the_lowest_form_eV": 3.06}], "neighbours_of_the_moving_ion": {"at_the_limiting_saddle": "4 N at 2.17 to 2.51 Å and 3 B at 2.19 to 2.52 Å", "nearest_other_atom_there": "N at 2.71 Å", "nearest_N_there_had_they_not_moved": "2.20 to 2.77 Å", "nearest_N_when_it_is_on_its_lattice_site": "4 at 2.04 to 2.13 Å"}, "size_correction_in_the_barrier_eV": -0.15, "by_the_learned_potential_alone": {"barrier_in_all_three_directions_eV": 3.07, "energies_along_the_limiting_hop_without_size_correction_eV": [0.0, 0.22, 1.4, 2.67, 3.1, 3.22, 3.02, 2.28, 0.93, 0.14, 0.02], "limiting_hop_bows_by_Å": 0.6}}, "ground_state": {"method": "r²SCAN", "program": "dft", "energy_above_hull_meV_per_atom": 16, "magnetic_order": "none"}, "notes_on_the_results": {"notes": ["In PET-MAD the perfect supercell is slightly unstable: relaxed from small random shifts, its atoms end up to 0.16 Å from their sites, and its energy falls by 0.2 meV per atom, or 0.03 eV in all. The hops are those of the distorted supercell, with one of each kind standing for the rest.", "As the potential relaxes it, without DFT, the vacancy is lowest at Mg2. It is 1.16 eV higher at Mg1.", "The path also needs 1 other kind of hop, with a lower saddle, which this calculation left to the potential.", "On the potential's vacancy and saddle, r²SCAN found forces of 0.11 eV/Å (rms). Relaxing them in r²SCAN moved atoms by up to 0.07 Å. That took 1 step for the vacancy and 1 step for the saddle.", "Of 7 candidate hops, the potential has a finished band for each. With no correction for the cell's size, it has the limiting hop's top at 3.22 eV. The lowest hops that this calculation left to the potential are one from Mg2 to Mg2, of 3.53 Å along a, with its top at 1.05 eV; one from Mg2 to Mg1, of 2.88 Å, at 1.77 eV; one from Mg1 to Mg1, of 3.53 Å along a, at 2.79 eV.", "The easiest path, which crosses the crystal in the ab plane, takes 1.05 eV, by a calculation that rests partly on structures which only the potential relaxed.", "The potential's own barrier is rough, as any over 3 eV is, since a potential learns few cells that are so squeezed.", "In the supercell the potential has 1.05 eV for the saddle that limits its own easiest path, and on the same structures, with no atom moved, a second potential, PET-OMat, has 1.07 eV.", "The remaining notes are on the crystal's structure and ground state.", "Only estimates put some other structures of this formula higher, so one may still be lower. They rest partly on a stored DFT result in the DFT code's r²SCAN+rVV10, shifted by a fit to the scale of the DFT code's r²SCAN, and partly on a structure that a learned potential relaxed, and DFT didn't."]}, "run_times": {"this_property": ["The learned potential PET-MAD, relaxations and nudged elastic bands for a vacancy's hops, then single points of the smaller cell in PET-OMat (125 atoms, at least 7 paths, minima and saddles relaxed again with 251 atoms): 16 min on 16 vCPUs (Intel Xeon).", "The learned potential PET-MAD, finite-difference Hessian to precondition DFT's steps, 2 runs (125 atoms): 3.4 to 3.6 min each on 4 vCPUs (AMD EPYC).", "r²SCAN single point, 4 runs (125 atoms, 1 k-point, charged cell): 14 to 22 s each on 16 vCPUs (AMD EPYC), summing to 73 s.", "Together these used 5.1 vCPU-hours."]}}